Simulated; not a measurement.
{"formula": "Rb2HfS4", "space_group": "Pbca", "property": "Bader charges", "method": {"name": "r²SCAN+rVV10, with Bader's analysis of the density", "program": "our DFT code", "known_error": "In our tests on over 100 crystals, our DFT code's and VASP's mean charges of an element differed by 0.01 e in the median, and by about 0.3 e at most, in perchlorates, where our DFT code's match a calculation with all the electrons."}, "notes": ["Sites are numbered by element in the order of the structure's list, and are given only where an element's atoms differ by 0.05 e or more.", "A Bader charge is not an oxidation state: in a salt it's usually smaller, and in an alloy it also counts how the atoms share the space.", "Our own script averages the atoms' charges, and gives any maximum of the density on a bond between two like atoms of a non-metal or metalloid to those atoms.", "The values leave out spin–orbit coupling.", "The remaining notes are on the crystal's structure and ground state.", "The gap in r²SCAN+rVV10 is typically 20 to 30% too narrow, by our tests."], "values": {"mean_charges_e": {"Rb": 0.82, "Hf": 2.21, "S": -0.97}, "charges_of_unlike_sites_e": {"S1": -0.68, "S2": -0.7, "S3": -1.26, "S4": -1.22}, "mean_basin_volumes_Å3": {"Rb": 27.1, "Hf": 12.6, "S": 31.1}}, "structure": {"cell": {"a": 6.682, "b": 23.463, "c": 9.757}, "sites": [["Rb", "8c", 0.0405, 0.1977, 0.069], ["Rb", "8c", 0.1915, 0.5346, 0.3556], ["Hf", "8c", 0.0333, 0.1317, 0.673], ["S", "8c", 0.0463, 0.1593, 0.4167], ["S", "8c", 0.1308, 0.587, 0.0394], ["S", "8c", 0.1512, 0.5688, 0.6674], ["S", "8c", 0.2323, 0.7033, 0.7708]], "relaxed_in": "r²SCAN+rVV10", "starting_structure": "a calculated one from the Materials Project"}, "ground_state": {"method": "r²SCAN+rVV10", "program": "our DFT code", "energy_above_hull_meV_per_atom": 0, "magnetic_order": "none"}, "run_times": {"this_property": ["Our DFT code, r²SCAN+rVV10 single point with Bader charges (56 atoms, 24 k-points): 2.4 min on 16 vCPUs (Intel Xeon)."]}}